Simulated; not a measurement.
{"material": "Pt(001) on ZrSiO₄(101) (zircon structure)", "family": "metal films on oxides and halides", "design": {"metal": "Pt(001)", "substrate": "ZrSiO4(101)"}, "interface": "Pt(001) on ZrSiO₄(101) (zircon structure)", "metal_structure": "fcc", "model": "A clean film on a clean face, at 0 K. It is strained to a common cell with at least six of its atoms to a layer, and never to a smaller one or a multiple of that, even where the two lattices match, so it usually meets the face at many different sites. The work of adhesion is the work to part them, or twice the metal's surface energy if that is less. The contact angle follows from it by the Young–Dupré equation.", "method": "r²SCAN+rVV10 with PAW at 450 eV, in the DFT code. The learned potential PET-MAD searched for the face's reconstruction and the film's placing, and DFT relaxed the lowest that it found, with the ceramic's lower half held and the film's outer layers rigid. There is no dipole correction. Each material's crystal and surface energy, and an insulator's band edges, were calculated once beforehand, and aren't among this design's timed runs.", "check_against_measurements": {"summary": "The work of adhesion was compared with published wetting, mostly read at second hand (Harding 1970, Ogino 1973, Li 1992, Gladkikh 2015, and others). Nearly all is of liquid drops, whose works were divided by 0.78, the median ratio of the liquids' measured tensions to the calculated surface energies. On 46 pairs, changes were 0.73 J/m² off, against 0.84 for predicting none, but changes of substrate alone were no better than predicting none, and Fe, Co and Ni on silica came out about 1 J/m² too low. So the least change is supported only for a change of metal. A single contact angle, fitted to all pairs, does better, at 0.60. Pairs that reacted in the laboratory were left out, though some are allowed here, such as Ti on MgO. The angle was not scored, and the height and the barrier are unchecked. Three pairs that were found later, on Y₂O₃ and BaTiO₃, were missed by 0.4 to 0.6 J/m², and leave those figures nearly as they are. Only 16 of the listed crystals were compared, so the rest are unchecked, as are films of Sb, Bi and compounds.", "properties": {"work of adhesion": {"bar": "missed, with an error in a change of 0.73 J/m² where at most 0.45 was allowed, and 73% of signs right where 80% were needed", "least_change_taken_as_resolved": "0.8 J/m²"}}, "failed": {"a work of adhesion's change between two substrates": "an error in a change of 0.68 J/m², against a bar of 0.45 and 0.60 for predicting no change"}}, "caution": "Some of these results are doubtful; see the notes after them.", "work_of_adhesion_J_per_m2": 1.55, "work_to_part_J_per_m2": 1.55, "work_to_part_before_sides_relax_J_per_m2": 1.94, "work_to_part_by_PET_MAD_J_per_m2": 1.06, "given_back_as_sides_relax_J_per_m2": {"film": 0.14, "ceramic": 0.25}, "contact_angle_degrees": 112, "metal_surface_energy_J_per_m2": 2.5, "ceramic_surface_energy_mean_of_both_faces_J_per_m2": 1.92, "first_layer_above_highest_ceramic_atom_angstrom": 2.16, "first_layer_to_nearest_ceramic_atom": {"Pt–Zr": {"least_angstrom": 2.68, "mean_angstrom": 3.0, "film_atoms": 8, "film_atoms_near_the_least": 5, "near_means_within_angstrom": 0.35}, "Pt–O": {"least_angstrom": 2.14, "mean_angstrom": 2.6, "film_atoms": 8, "film_atoms_near_the_least": 4, "near_means_within_angstrom": 0.35}, "Pt–Si": {"least_angstrom": 3.28, "mean_angstrom": 3.69, "film_atoms": 8, "film_atoms_near_the_least": 4, "near_means_within_angstrom": 0.35}}, "in_the_top_angstrom_of_a_cell_of_the_bare_face": "4 O, 1 Zr and 1 Si", "area_angstrom2": 58.9, "film_principal_strains": [0.0075, -0.0518], "angle_as_laid_between_film_shortest_in_plane_bond_and_face_shortest_repeat_degrees": 0.0, "k_mesh": [5, 3, 1], "electron_barrier_with_HSE06_edges_eV": 3.55, "ceramic_HSE06_gap_on_its_mesh_eV": 6.51, "barrier_range_over_the_middle_atoms_eV": 0.7, "barrier_definition": "The bulk's HSE06 conduction edge, lined up on the electrostatic potential at the slab's middle atoms, less the slab's r²SCAN+rVV10 Fermi level. The range is the span of those atoms' line-ups. That span is between single sites of a thin, relaxed slab, and isn't the mean's error. In 173 test designs the innermost atoms alone moved the mean by at most about 0.25 eV.", "bulk_HSE06_and_r2SCAN_edges_seconds_on_16_CPUs": 24, "structure_relaxed_by_PET_MAD": {"cell_angstrom": [[5.548, 0.0, 0.0], [2.322, 10.616, 0.0], [0.0, 0.0, 26.662]], "elements": ["Zr", "Zr", "O", "O", "O", "O", "O", "O", "O", "O", "Si", "Si", "Si", "Si", "O", "O", "O", "O", "O", "O", "O", "O", "Zr", "Zr", "Zr", "Zr", "O", "O", "O", "O", "O", "O", "O", "O", "Si", "Si", "Si", "Si", "O", "O", "O", "O", "O", "O", "O", "O", "Zr", "Zr", "Pt", "Pt", "Pt", "Pt", "Pt", "Pt", "Pt", "Pt", "Pt", "Pt", "Pt", "Pt", "Pt", "Pt", "Pt", "Pt", "Pt", "Pt", "Pt", "Pt", "Pt", "Pt", "Pt", "Pt", "Pt", "Pt", "Pt", "Pt", "Pt", "Pt", "Pt", "Pt"], "positions_angstrom": [[0.808, 1.458, 5.588], [4.743, 6.766, 5.588], [1.8, 3.21, 5.5], [5.735, 8.518, 5.5], [3.356, 5.307, 5.5], [7.29, 10.615, 5.5], [4.733, 2.661, 5.89], [3.12, 7.969, 5.89], [2.374, 0.297, 6.271], [6.309, 5.605, 6.271], [2.102, 4.612, 6.243], [6.036, 9.92, 6.243], [4.793, 2.616, 7.475], [3.18, 7.924, 7.475], [0.576, 1.629, 7.636], [4.51, 6.937, 7.636], [2.226, 4.519, 7.909], [6.161, 9.827, 7.909], [3.516, 2.037, 8.271], [1.903, 7.345, 8.271], [4.976, 4.005, 8.271], [3.363, 9.313, 8.271], [2.096, 0.502, 8.592], [6.031, 5.81, 8.592], [3.204, 3.797, 9.647], [7.143, 9.093, 9.669], [0.36, 0.263, 10.055], [4.29, 5.58, 10.025], [1.794, 2.251, 10.068], [5.721, 7.568, 10.054], [1.525, 5.159, 10.31], [5.411, 10.377, 10.37], [4.712, 2.62, 10.65], [3.097, 7.962, 10.696], [0.494, 1.671, 10.85], [4.416, 6.987, 10.826], [1.574, 4.995, 11.944], [5.586, 10.275, 11.999], [2.89, 4.027, 11.942], [6.91, 9.328, 11.985], [0.52, 1.603, 12.471], [4.46, 6.897, 12.429], [5.81, 4.344, 12.54], [4.344, 9.581, 12.789], [3.401, 1.107, 12.722], [1.78, 6.367, 12.803], [4.422, 2.959, 12.744], [2.847, 8.139, 12.847], [4.416, 6.57, 15.095], [7.142, 6.536, 14.937], [7.123, 9.373, 15.148], [5.696, 11.914, 14.845], [7.025, 14.407, 15.306], [4.349, 9.526, 14.932], [8.482, 11.957, 14.764], [9.822, 14.392, 15.213], [3.253, 5.221, 17.15], [6.052, 5.219, 17.158], [5.861, 7.863, 17.065], [5.741, 10.494, 17.193], [5.663, 13.11, 17.207], [8.63, 7.883, 17.07], [8.55, 10.516, 17.122], [8.463, 13.125, 17.206], [4.592, 6.502, 19.199], [7.366, 6.502, 19.199], [7.253, 9.156, 19.199], [7.14, 11.81, 19.199], [7.027, 14.464, 19.199], [4.479, 9.156, 19.199], [9.914, 11.81, 19.199], [9.801, 14.464, 19.199], [3.262, 5.175, 21.162], [6.035, 5.175, 21.162], [5.922, 7.829, 21.162], [5.809, 10.483, 21.162], [5.696, 13.137, 21.162], [8.696, 7.829, 21.162], [8.583, 10.483, 21.162], [8.47, 13.137, 21.162]]}, "structure_relaxed_by_DFT": {"cell_angstrom": [[5.548, 0.0, 0.0], [2.322, 10.616, 0.0], [0.0, 0.0, 26.662]], "elements": ["Zr", "Zr", "O", "O", "O", "O", "O", "O", "O", "O", "Si", "Si", "Si", "Si", "O", "O", "O", "O", "O", "O", "O", "O", "Zr", "Zr", "Zr", "Zr", "O", "O", "O", "O", "O", "O", "O", "O", "Si", "Si", "Si", "Si", "O", "O", "O", "O", "O", "O", "O", "O", "Zr", "Zr", "Pt", "Pt", "Pt", "Pt", "Pt", "Pt", "Pt", "Pt", "Pt", "Pt", "Pt", "Pt", "Pt", "Pt", "Pt", "Pt", "Pt", "Pt", "Pt", "Pt", "Pt", "Pt", "Pt", "Pt", "Pt", "Pt", "Pt", "Pt", "Pt", "Pt", "Pt", "Pt"], "positions_angstrom": [[0.808, 1.458, 5.588], [4.743, 6.766, 5.588], [1.8, 3.21, 5.5], [5.735, 8.518, 5.5], [3.356, 5.307, 5.5], [7.29, 10.615, 5.5], [4.733, 2.661, 5.89], [3.12, 7.969, 5.89], [2.374, 0.297, 6.271], [6.309, 5.605, 6.271], [2.102, 4.612, 6.243], [6.036, 9.92, 6.243], [4.793, 2.616, 7.475], [3.18, 7.924, 7.475], [0.576, 1.629, 7.636], [4.51, 6.937, 7.636], [2.226, 4.519, 7.909], [6.161, 9.827, 7.909], [3.516, 2.037, 8.271], [1.903, 7.345, 8.271], [4.976, 4.005, 8.271], [3.363, 9.313, 8.271], [2.096, 0.502, 8.592], [6.031, 5.81, 8.592], [3.209, 3.794, 9.644], [7.149, 9.087, 9.662], [0.363, 0.264, 10.04], [4.3, 5.577, 10.025], [1.794, 2.249, 10.06], [5.728, 7.558, 10.061], [1.534, 5.15, 10.288], [5.41, 10.374, 10.337], [4.712, 2.617, 10.637], [3.106, 7.957, 10.683], [0.49, 1.67, 10.834], [4.42, 6.981, 10.831], [1.582, 4.995, 11.92], [5.581, 10.269, 11.963], [2.902, 4.03, 11.929], [6.914, 9.332, 11.947], [0.519, 1.597, 12.455], [4.446, 6.889, 12.442], [5.824, 4.331, 12.517], [4.344, 9.572, 12.745], [3.409, 1.103, 12.673], [1.775, 6.384, 12.746], [4.429, 2.956, 12.746], [2.841, 8.15, 12.838], [4.432, 6.579, 15.022], [7.173, 6.521, 14.918], [7.176, 9.345, 15.138], [5.691, 11.914, 14.804], [6.994, 14.436, 15.276], [4.408, 9.477, 14.933], [8.478, 11.936, 14.713], [9.795, 14.395, 15.176], [3.223, 5.242, 17.099], [6.036, 5.238, 17.097], [5.866, 7.858, 17.023], [5.736, 10.49, 17.146], [5.661, 13.113, 17.157], [8.65, 7.884, 17.035], [8.555, 10.528, 17.091], [8.454, 13.131, 17.146], [4.575, 6.514, 19.118], [7.349, 6.514, 19.118], [7.236, 9.168, 19.118], [7.123, 11.822, 19.118], [7.01, 14.476, 19.118], [4.462, 9.168, 19.118], [9.896, 11.822, 19.118], [9.784, 14.476, 19.118], [3.244, 5.187, 21.081], [6.018, 5.187, 21.081], [5.905, 7.841, 21.081], [5.792, 10.495, 21.081], [5.679, 13.149, 21.081], [8.679, 7.841, 21.081], [8.566, 10.495, 21.081], [8.453, 13.149, 21.081]]}, "notes_on_the_results": {"warnings": ["The first layer's atoms have moved sideways against one another by 0.6 Å in rms, so that layer has turned or rearranged under the rest of the film, and the results are for that structure. In PET-MAD this placing takes 1.06 J/m² to part, against a median of 1.04 for all 16."]}, "run_times": ["search of a film's placings with PET-MAD (80 atoms): 73 s on 16 vCPUs (Intel Xeon).", "r²SCAN+rVV10 relaxation of a slab, 5 runs (32 to 80 atoms): 60 to 153 s each on 16 vCPUs (AMD EPYC, Intel Xeon).", "r²SCAN+rVV10 levels of a slab (80 atoms): 66 s on 16 vCPUs (AMD EPYC)."]}